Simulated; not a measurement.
{"formula": "MoCrP", "space_group": "Pnma", "property": "magnetic ground state among collinear orders", "method": {"name": "r²SCAN", "program": "dft", "known_error": "On metals of V to Ni other than oxides and halides in our tests, it told rightly whether a magnet has a net moment or is an antiferromagnet in 82 of 96, made strong magnets' net moments 14% too large on average, and gave moments to 13 of 22 that have no magnetic order. Its competing phases and elements may have used any of our builds. Put on one zero, their energies agreed within 0.13 meV per atom in nine of ten, but about one magnetic run in fifty ended in another state."}, "notes": ["The moments are spins alone, and a site's is that within a sphere whose radius is about 0.4 of its atom's shortest bond.", "r²SCAN puts the magnetic metals Cr, Fe and Co too low in energy beside many of their compounds, so one that has been made can seem unstable, most of all where that element is among its competing phases.", "Plain r²SCAN's moments in the antiferromagnetic metals that we tested were about right where the measured ones are large, but 1 to 2 μB too high where those are about 2 μB or less. Plain r²SCAN also gives moments, small or large, to many metals that have no magnetic order."], "caution": "Some of these results are doubtful; see the notes after them.", "values": {"magnetic_order": "antiferromagnetic", "kind_of_order_is_decided_in_this_method": true, "net_moment_μB_per_formula_unit": 0.0, "site_moments_μB": {"Mo": [0.03, -0.03], "Cr": [1.93, -1.93]}, "list_of_orders": [{"order": "the ground state's order (spins opposed in all of the Cr–Cr pairs at 2.61 Å and all at 4.14 Å)", "energy_meV_per_magnetic_atom": -19.9}, {"order": "spins opposed in none of the Cr–Cr pairs at 2.61 Å and half at 4.14 Å", "energy_meV_per_magnetic_atom": -3.6}, {"order": "parallel spins (1.5 μB on Cr)", "energy_meV_per_magnetic_atom": 0}, {"order": "spins opposed in half of the Cr–Cr pairs at 2.61 Å and half at 4.14 Å", "energy_meV_per_magnetic_atom": 9.1}]}, "structure": {"cell": {"a": 6.208, "b": 3.452, "c": 7.257}, "sites": [["Mo", "4c", 0.0325, 0.25, 0.1665], ["Cr", "4c", 0.137, 0.25, 0.5562], ["P", "4c", 0.2589, 0.25, 0.865]], "relaxed_in": "r²SCAN", "starting_structure": "a calculated one from the Alexandria database"}, "ground_state": {"method": "r²SCAN", "program": "dft", "energy_above_hull_meV_per_atom": 52}, "notes_on_the_results": {"notes": ["By their coarse meshes of k-points, the list's energies can be several meV off.", "Spins are opposed in all of the Cr–Cr pairs at 2.56 Å and in none at 3.45 Å. The spins form alternating (011) layers, 1.2 to 1.9 Å apart.", "This is the lowest state found from 24 collinear starts. The list's distances and energies, per Cr, are from rougher runs with fewer k-points, on the structure relaxed from parallel spins. With the two compared states relaxed and with the full k-points, this state lies 40 meV per Cr below parallel spins. The list leaves out further states, from +18.1 up.", "This order ends lower than in the list, after a relaxation that shifts atoms by up to 0.06 Å."]}}